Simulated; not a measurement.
{"formula": "C28H22N2O18Sm2", "space_group": "P-1", "property": "electric field gradients and quadrupole couplings", "method": {"name": "r²SCAN+rVV10", "program": "our DFT code", "known_error": "In our tests on 74 crystals, 83 quadrupole couplings of various elements lay typically 10% from the measured ones, and within 25% four times in five, though small ones can be far off."}, "notes": ["The gradients are for atoms at rest. Vzz is the tensor's principal value of largest size. A coupling is the size of eQVzz/h, for the isotope's tabulated quadrupole moment Q (Stone, IAEA, INDC(NDS)-0833, 2021). A site's number counts its element's sites in the structure's order.", "Our tests had no ²H, and no ¹⁴N in a molecule. Where water or a CH₃, NH₃ or NH₄ group turns, a measured coupling is an average, and can be far smaller.", "Any hyperfine field from the 4f moments of Sm is left out.", "The remaining notes are on the crystal's structure and ground state.", "Sm is calculated as trivalent, with its 4f electrons held in the core, so their moment and levels are left out. Its PAW file is pslibrary's, regenerated with an added f projector that was set by agreement with VASP.", "Sm's empty 4f level may really lie below the conduction band, and narrow the gap.", "The gap in r²SCAN+rVV10 is usually too narrow, unless a real 4f level lies inside it."], "caution": "Some of these results are doubtful; see the notes after them.", "structure": {"cell": {"a": 7.218, "b": 8.42, "c": 11.875, "alpha": 74.45, "beta": 87.19, "gamma": 85.75}, "sites": [["N", "2i", 0.0102, 0.2074, 0.0659], ["H", "2i", 0.0885, 0.1143, 0.5622], ["H", "2i", 0.062, 0.1008, 0.3551], ["H", "2i", 0.1059, 0.3753, 0.8492], ["H", "2i", 0.0941, 0.305, 0.5313], ["H", "2i", 0.1387, 0.7251, 0.7969], ["H", "2i", 0.1827, 0.1319, 0.9399], ["H", "2i", 0.2072, 0.1582, 0.7176], ["H", "2i", 0.3635, 0.7515, 0.9133], ["H", "2i", 0.3937, 0.9537, 0.0837], ["H", "2i", 0.4152, 0.1343, 0.7429], ["H", "2i", 0.4283, 0.385, 0.9261], ["Sm", "2i", 0.3007, 0.6888, 0.496], ["C", "2i", 0.0217, 0.8007, 0.8186], ["C", "2i", 0.0424, 0.6273, 0.1324], ["C", "2i", 0.073, 0.4833, 0.3416], ["C", "2i", 0.0903, 0.1015, 0.2648], ["C", "2i", 0.1145, 0.7014, 0.0218], ["C", "2i", 0.1618, 0.1215, 0.0326], ["C", "2i", 0.1603, 0.5584, 0.2243], ["C", "2i", 0.2401, 0.9983, 0.235], ["C", "2i", 0.2774, 0.0229, 0.1128], ["C", "2i", 0.3058, 0.6946, -0.0004], ["C", "2i", 0.3535, 0.5572, 0.2048], ["C", "2i", 0.4066, 0.0429, 0.5148], ["C", "2i", 0.4228, 0.62, 0.0911], ["C", "2i", 0.4885, 0.4799, 0.3], ["O", "2i", 0.0178, 0.2132, 0.5733], ["O", "2i", 0.0844, 0.5714, 0.655], ["O", "2i", 0.164, 0.478, 0.4311], ["O", "2i", 0.2652, 0.9584, 0.5345], ["O", "2i", 0.2924, 0.1203, 0.7811], ["O", "2i", 0.335, 0.89, 0.3094], ["O", "2i", 0.4071, 0.1898, 0.517], ["O", "2i", 0.4284, 0.6546, 0.7011], ["O", "2i", 0.4819, 0.4464, 0.6218]], "relaxed_in": "r²SCAN+rVV10", "starting_structure": "a measured one from the Crystallography Open Database"}, "values": {"sites": {"N": {"Vzz_1e21_V_per_m2": -4.93, "asymmetry": 0.22, "Vzz_axis": "at 88° to its shortest bond (to C)", "isotope": "14N", "quadrupole_coupling_size_MHz": 2.44, "highest_NQR_line_MHz": 1.96}, "H1": {"Vzz_1e21_V_per_m2": 3.44, "asymmetry": 0.11, "isotope": "2H", "quadrupole_coupling_size_MHz": 0.238, "highest_NQR_line_MHz": 0.184}, "H2": {"Vzz_1e21_V_per_m2": 2.92, "asymmetry": 0.05, "isotope": "2H", "quadrupole_coupling_size_MHz": 0.202, "highest_NQR_line_MHz": 0.154}, "H3": {"Vzz_1e21_V_per_m2": 2.83, "asymmetry": 0.07, "isotope": "2H", "quadrupole_coupling_size_MHz": 0.196, "highest_NQR_line_MHz": 0.15}, "H4": {"Vzz_1e21_V_per_m2": 3.08, "asymmetry": 0.1, "isotope": "2H", "quadrupole_coupling_size_MHz": 0.213, "highest_NQR_line_MHz": 0.165}, "H5": {"Vzz_1e21_V_per_m2": 2.71, "asymmetry": 0.1, "isotope": "2H", "quadrupole_coupling_size_MHz": 0.187, "highest_NQR_line_MHz": 0.145}, "H6": {"Vzz_1e21_V_per_m2": 2.49, "asymmetry": 0.1, "isotope": "2H", "quadrupole_coupling_size_MHz": 0.172, "highest_NQR_line_MHz": 0.133}, "H7": {"Vzz_1e21_V_per_m2": 4.17, "asymmetry": 0.11, "isotope": "2H", "quadrupole_coupling_size_MHz": 0.288, "highest_NQR_line_MHz": 0.224}, "H8": {"Vzz_1e21_V_per_m2": 2.77, "asymmetry": 0.08, "isotope": "2H", "quadrupole_coupling_size_MHz": 0.191, "highest_NQR_line_MHz": 0.147}, "H9": {"Vzz_1e21_V_per_m2": 2.9, "asymmetry": 0.07, "isotope": "2H", "quadrupole_coupling_size_MHz": 0.201, "highest_NQR_line_MHz": 0.154}, "H10": {"Vzz_1e21_V_per_m2": 3.67, "asymmetry": 0.14, "isotope": "2H", "quadrupole_coupling_size_MHz": 0.254, "highest_NQR_line_MHz": 0.199}, "H11": {"Vzz_1e21_V_per_m2": 2.89, "asymmetry": 0.07, "isotope": "2H", "quadrupole_coupling_size_MHz": 0.2, "highest_NQR_line_MHz": 0.153}, "Sm": {"Vzz_1e21_V_per_m2": null}, "C1": {"Vzz_1e21_V_per_m2": -3.56, "asymmetry": 0.44}, "C2": {"Vzz_1e21_V_per_m2": 2.83, "asymmetry": 0.15}, "C3": {"Vzz_1e21_V_per_m2": 3.71, "asymmetry": 0.34}, "C4": {"Vzz_1e21_V_per_m2": 2.07, "asymmetry": 0.12}, "C5": {"Vzz_1e21_V_per_m2": -3.0, "asymmetry": 0.37}, "C6": {"Vzz_1e21_V_per_m2": -3.76, "asymmetry": 0.4}, "C7": {"Vzz_1e21_V_per_m2": 2.33, "asymmetry": 0.27}, "C8": {"Vzz_1e21_V_per_m2": 3.84, "asymmetry": 0.63}, "C9": {"Vzz_1e21_V_per_m2": 2.23, "asymmetry": 0.13}, "C10": {"Vzz_1e21_V_per_m2": 2.83, "asymmetry": 0.22}, "C11": {"Vzz_1e21_V_per_m2": 2.62, "asymmetry": 0.28}, "C12": {"Vzz_1e21_V_per_m2": 3.65, "asymmetry": 0.27}, "C13": {"Vzz_1e21_V_per_m2": 2.72, "asymmetry": 0.05}, "C14": {"Vzz_1e21_V_per_m2": 3.67, "asymmetry": 0.32}, "O1": {"Vzz_1e21_V_per_m2": -11.7, "asymmetry": 0.91, "isotope": "17O", "quadrupole_coupling_size_MHz": 7.22, "highest_NQR_line_MHz": 1.94}, "O2": {"Vzz_1e21_V_per_m2": -13.1, "asymmetry": 0.49, "isotope": "17O", "quadrupole_coupling_size_MHz": 8.11, "highest_NQR_line_MHz": 2.33}, "O3": {"Vzz_1e21_V_per_m2": -12.8, "asymmetry": 0.66, "isotope": "17O", "quadrupole_coupling_size_MHz": 7.9, "highest_NQR_line_MHz": 2.21}, "O4": {"Vzz_1e21_V_per_m2": -10.8, "asymmetry": 0.81, "isotope": "17O", "quadrupole_coupling_size_MHz": 6.67, "highest_NQR_line_MHz": 1.82}, "O5": {"Vzz_1e21_V_per_m2": -14.7, "asymmetry": 0.81, "isotope": "17O", "quadrupole_coupling_size_MHz": 9.13, "highest_NQR_line_MHz": 2.49}, "O6": {"Vzz_1e21_V_per_m2": -13.4, "asymmetry": 0.76, "isotope": "17O", "quadrupole_coupling_size_MHz": 8.31, "highest_NQR_line_MHz": 2.29}, "O7": {"Vzz_1e21_V_per_m2": -12.3, "asymmetry": 0.45, "isotope": "17O", "quadrupole_coupling_size_MHz": 7.62, "highest_NQR_line_MHz": 2.21}, "O8": {"Vzz_1e21_V_per_m2": -12.1, "asymmetry": 0.35, "isotope": "17O", "quadrupole_coupling_size_MHz": 7.51, "highest_NQR_line_MHz": 2.2}, "O9": {"Vzz_1e21_V_per_m2": 10.6, "asymmetry": 0.92, "isotope": "17O", "quadrupole_coupling_size_MHz": 6.56, "highest_NQR_line_MHz": 1.76}}}, "ground_state": {"method": "r²SCAN+rVV10", "program": "our DFT code", "energy_above_hull_meV_per_atom": 171, "magnetic_order_without_4f_moments": "none"}, "notes_on_the_results": {"notes": ["In 10²¹ V/m², Vzz comes out as −8.92 (asymmetry 0.22) at Sm. That isn't given as a value, since the 4f electrons are frozen as a round shell, which leaves out their own gradient.", "By Löwdin's projections, N's p orbital along the axis of Vzz holds 1.45 electrons, and the two across it 1.20 each on average. These counts move charge from anions to cations, so they compare only between sites with like neighbours, and to about 0.03 electron. In our tests such counts followed large changes of a gradient, but not always those of about 10%.", "Where the asymmetry is near 1, Vzz's sign and axis say little."]}, "run_times": {"this_property": ["Our DFT code, r²SCAN+rVV10 single point with electric field gradients (72 atoms, 72 k-points): 52 s on 16 vCPUs (AMD EPYC).", "Our DFT code, r²SCAN+rVV10 single point (72 atoms, 72 k-points): 70 s on 16 vCPUs (AMD EPYC).", "Together these used 33 vCPU-minutes."]}}